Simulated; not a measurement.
{"formula": "Ba4GaTaO8", "space_group": "Cmmm", "property": "band gap under pressure", "method": {"name": "r²SCAN, from cells of slightly less and more volume with the shape and atoms relaxed, at 0 K", "program": "dft", "known_error": "In our tests of r²SCAN on nine mostly stiff crystals without moments, the gap's dE/d ln V was on average 1.0 eV from the measured one and its dE/dP 7 meV per GPa, though a soft crystal's error per GPa can be many times that."}, "notes": ["The slopes leave out spin–orbit coupling, which can change them.", "The remaining notes are on the crystal's structure and ground state.", "In a wide-gap oxide of Ti, V, Nb, Ta, Mo or W, the gap in r²SCAN is typically 0 to 15% below the measured edge of absorption, by our tests."], "structure": {"cell": {"a": 5.76, "b": 13.257, "c": 5.75}, "sites": [["Ba", "4i", 0, 0.3527, 0], ["Ba", "4j", 0, 0.144, 0.5], ["Ga", "2a", 0, 0, 0], ["Ta", "2c", 0.5, 0, 0.5], ["O", "4i", 0, 0.1483, 0], ["O", "4j", 0, 0.348, 0.5], ["O", "8o", 0.2559, 0, 0.2557]], "relaxed_in": "r²SCAN", "starting_structure": "a calculated one, made by putting other elements into a structure from the Materials Project or the Crystallography Open Database and relaxing it with the learned potential PET-OMat"}, "values": {"gap_slope_with_pressure_meV_per_GPa": -22.8, "gap_slope_with_log_volume_eV": 2.42, "least_direct_gap_slope_with_log_volume_eV": 2.42, "hydrostatic_bulk_modulus_GPa": 106}, "ground_state": {"method": "r²SCAN", "program": "dft", "energy_above_hull_meV_per_atom": 0, "band_gap_eV": 3.81, "band_gap_with_spin_orbit_eV": 3.79, "magnetic_order": "none"}, "notes_on_the_results": {"notes": ["With 2% less and more volume (steps of 0.02 in ln V), and the shape and atoms relaxed, the pressure changes by +2.25 and −2.00 GPa, which is a bulk modulus of 106 GPa. Each 1% of volume changes a by 0.37%, b by 0.25% and c by 0.37%.", "The r²SCAN gap changes by −52 meV when squeezed and by +45 meV when stretched, so dE/d ln V is 2.42 eV and dE/dP is −22.8 meV per GPa.", "The gap stays direct, so the least direct gap has nearly the same slope."]}, "run_times": {"this_property": ["r²SCAN relaxation in a fixed cell, 6 runs (14 atoms, 200 k-points): from 7 s (1 step) to 24 s (2 steps) on 16 vCPUs, summing to 99 s.", "r²SCAN single point with band energies, 3 runs (14 atoms, 48 k-points, bands at 34 k-points): 12 to 13 s each on 4 vCPUs (AMD EPYC), summing to 38 s.", "Together these used 29 vCPU-minutes."]}}